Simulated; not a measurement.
{"formula": "AgInSiS4", "space_group": "I-4", "property": "second-order optical susceptibility", "method": {"name": "r²SCAN perturbation theory to third order, for the electrons at low frequency with the ions held", "program": "The DFT code, with our own scripts for the figures over directions", "known_error": "In our tests on 17 crystals with gaps over 1.5 eV in r²SCAN, a main entry was typically 15% from the one measured with infrared light and at worst 3 times it, in NaNO₂, and small entries were far rougher."}, "notes": ["The response has local fields but no excitons, and keeps r²SCAN's own gap, which is about 2.2 eV on its k-mesh, though a mesh can miss the band edges.", "d is half of χ⁽²⁾, in Voigt's notation with x, y and z along a, b and c. Symmetry, and Kleinman's at low frequency, gives the entries that aren't listed, and all change sign in the inverted crystal.", "A powder's d is Kurtz and Perry's root mean square over orientations, which ignores phase matching. The largest d is a size, without its sign.", "The remaining notes are on the crystal's structure and ground state.", "r²SCAN puts Cu's and Ag's filled d levels too high, so such a compound's gap is typically 0.6 to 1.1 eV too narrow, and can close."], "structure": {"cell": {"a": 5.912, "c": 9.697}, "sites": [["Ag", "2a", 0, 0, 0], ["In", "2b", 0, 0, 0.5], ["Si", "2c", 0, 0.5, 0.25], ["S", "8g", 0.2177, 0.2729, 0.3575]], "relaxed_in": "r²SCAN", "starting_structure": "a calculated one, made by putting other elements into a structure from the Materials Project or the Crystallography Open Database and relaxing it with the learned potential PET-OMat"}, "values": {"powder_d_pm_per_V": 24.0, "largest_d_with_pump_and_harmonic_polarised_alike_pm_per_V": 32.8, "light_polarised_for_that_d": "at θ = 55° from z and φ = −16° from x", "d_pm_per_V": {"d31": 24.3, "d14": -14.6}, "refractive_indices_for_light_polarised": {"across c": 2.331, "along c": 2.319}, "miller_ratio_pm_per_V": 0.279}, "ground_state": {"method": "r²SCAN", "program": "dft", "energy_above_hull_meV_per_atom": 2, "magnetic_order": "none"}, "notes_on_the_results": {"notes": ["Miller's ratio is the powder's d over the cube of the mean linear susceptibility. The run bounds its own numerical error at 0.03 pm/V in an entry of d."]}, "run_times": {"this_property": ["r²SCAN DFPT Raman tensors and χ⁽²⁾ with their ground state (7 atoms, 4×4×4 k-mesh, 6×6×6 k-mesh for the density and further k-points of its own for the field's response): 33 s on 16 vCPUs (AMD EPYC)."]}}